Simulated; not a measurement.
{"formula": "Pb2PdCl6", "space_group": "P2_1/c", "property": "refractive index and optical absorption", "method": {"name": "r²SCAN+rVV10 by independent particles, moved to HSE06's gap, without excitons, local fields, phonons or spin–orbit coupling", "program": "dft", "known_error": "In our tests on 54 crystals with direct gaps over 1.2 eV, it missed the refractive index measured below the gap by 3% on average, while Abbe numbers were about a quarter too high, and absorption near the edge was often only half the measured."}, "notes": ["If p, d or f levels of Pb form a band edge, spin–orbit coupling mixes them, which can brighten a weak or forbidden transition, though not one that parity forbids, and can shrink the spread between polarisations.", "If this gap lies between the filled and the empty d levels of Pd, excitations within that shell can absorb light far below it.", "The onsets share the error of HSE06's gap. We have no test on such crystals, and in our tests on nine compounds of Pd, Pt or Ir without moments, none an oxide, fluoride or chloride, HSE06 missed the measured gap by 0.3 eV on average, either way.", "If this is a halide perovskite, its gap with the coupling is far too narrow: in our tests by 0.5 eV with germanium, and in static cubic cells by 1.1 to 2.1 with tin and 1.5 with lead.", "Coordinates of k are in the reciprocal axes of the conventional cell.", "The remaining notes are on the crystal's structure and ground state.", "In our tests on compounds of Rh, Ir, Pd, Pt or Au with oxygen or a halogen, the gap in r²SCAN+rVV10 was typically 30 to 50% narrower than HSE06's, which may itself be too wide."], "values": {"refractive_index_at_long_wavelengths": 2.17, "electronic_permittivity": 4.72, "refractive_index_at_589_nm": 2.29, "refractive_index_at_589_nm_by_polarisation": {"at 22° from a": 2.24, "along b": 2.29, "at 21° from c": 2.34}, "birefringence_at_long_wavelengths": 0.061, "birefringence_at_589_nm": 0.108, "abbe_number": 9.4, "onset_of_direct_absorption_at_1_per_μm_eV": 2.98, "onset_above_band_gap_eV": 0.11, "onset_of_direct_absorption_at_10_per_μm_eV": 2.99, "direct_absorption_at_589_nm_per_μm": 0, "efficiency_of_an_ideal_solar_cell_0.5_μm_thick_by_direct_absorption_percent": 4.6}, "structure": {"cell": {"a": 8.964, "b": 6.192, "c": 8.146, "beta": 90.85}, "sites": [["Pb", "4e", 0.2785, 0.0508, 0.6208], ["Pd", "2a", 0, 0, 0], ["Cl", "4e", 0.0487, 0.1923, 0.3483], ["Cl", "4e", 0.2457, 0.6106, 0.4717], ["Cl", "4e", 0.4385, 0.1369, 0.3282]], "relaxed_in": "r²SCAN+rVV10", "starting_structure": "a calculated one from the Materials Project"}, "ground_state": {"method": "r²SCAN+rVV10", "program": "dft", "energy_above_hull_meV_per_atom": 4, "magnetic_order": "none"}, "notes_on_the_results": {"notes": ["Every transition is moved up by 1.29 eV, which makes the least direct gap 2.98 eV, as in HSE06. The band gap in HSE06 is 2.87 eV, and without phonons nothing is absorbed between the two.", "The transition across r²SCAN+rVV10's least direct gap, at a point near k = (0.44, 0.27, −0.08), is weak: its Kane energy 2|p|²/m is 0.19 eV, as a mean over polarisations. No transition at that point up to 3.0 eV higher has a mean Kane energy of 1 eV. But absorption is strong just above that gap, so the transition across the least direct gap doesn't describe the edge.", "Some polarisation reaches 1 per μm at 2.98 eV, and at 3.44 eV all of them do, a spread of 0.45 eV. The first polarisation lies at 5° from c and the last at 16° from a, 80° apart.", "Up to 10 eV, the mean ε₂, smoothed, has peaks of 3.9 at 3.1 eV and 8.0 at 6.8 eV.", "Sunlight (AM1.5G) offers 2.6 mA/cm² above the band gap of 2.87 eV, of which a film 500 nm thick on a mirror, with no reflection at its front, absorbs 1.9 by direct transitions. With only the radiative loss of a perfect absorber with that gap, a film's efficiency would be 4.6%."]}, "run_times": {"this_property": ["HSE06 single point with band energies (18 atoms, 24 k-points, bands at 5 k-points): 42 s on 16 vCPUs (AMD EPYC).", "r²SCAN+rVV10 single point with independent-particle optics, 2 runs (18 atoms, 48 k-points): 18 s (1 k-point for the optics, 42 empty bands) and 4.3 min (93 empty bands) on 16 vCPUs (AMD EPYC).", "Together these used 85 vCPU-minutes."]}}